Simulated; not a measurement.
{"formula": "Rb2Y2NpS6", "space_group": "C2/m", "property": "magnetic ground state among collinear orders", "method": {"name": "r²SCAN+rVV10", "program": "dft", "known_error": "On compounds of Ce, Yb and the actinides in our tests, it told rightly whether a magnet has a net moment or is an antiferromagnet in 29 of 41, and gave moments to 30 of 43 that have no magnetic order."}, "notes": ["The moments are spins alone, and a site's is that within a sphere whose radius is about 0.4 of its atom's shortest bond.", "The values with spin–orbit coupling rest on a further run, with no atom moved and the spins started along c. All the others leave it out. A small change in an actinide's spin doesn't show that the coupling matters little.", "A partly filled 5f shell has several states in r²SCAN, and a calculation can end in one that is up to 0.1 eV per atom above the lowest, with another gap and another ranking of the magnetic orders.", "The moments on neptunium are the spins alone, without the orbital moment, which opposes the spin and is usually as large or larger. The real moments on neptunium, and their order, may be quite different, or they may vanish.", "r²SCAN puts the filled 5f levels of neptunium too high and the empty ones too low, so the real gap may be much wider than r²SCAN's.", "With spin–orbit coupling a gap in r²SCAN+rVV10 is usually too narrow, so it needn't be nearer the real one than the gap without.", "The nearest spins form triangles, whose three spins can't all be opposed. So a non-collinear order, which this search leaves out, may be lower."], "caution": "Some of these results are doubtful; see the notes after them.", "structure": {"cell": {"a": 6.939, "b": 12.005, "c": 8.094, "beta": 106.87}, "sites": [["Rb", "4g", 0, 0.1689, 0], ["Y", "4h", 0, 0.3338, 0.5], ["Np", "2c", 0, 0, 0.5], ["S", "4i", 0.2634, 0, 0.3111], ["S", "8j", 0.2276, 0.1648, 0.6889]], "relaxed_in": "r²SCAN+rVV10", "starting_structure": "a calculated one from the Alexandria database"}, "values": {"magnetic_order": "antiferromagnetic", "kind_of_order_is_decided_in_this_method": true, "net_moment_μB_per_formula_unit": 0.0, "site_moments_μB": {"Np": [2.93, -2.93]}, "with_spin_orbit": {"sizes_of_spin_moments_μB": {"Np": 2.77}}, "without_it_on_the_same_k_points": {"sizes_of_spin_moments_μB": {"Np": 2.93}}, "list_of_orders": [{"order": "the ground state's order (spins opposed in 2/3 of the Np–Np pairs at 6.94 Å and none at 8.09 Å)", "energy_meV_per_magnetic_atom": -227}, {"order": "spins opposed in 2/3 of the Np–Np pairs at 6.94 Å and all at 8.09 Å", "energy_meV_per_magnetic_atom": -0.5}, {"order": "parallel spins", "energy_meV_per_magnetic_atom": 0}, {"order": "spins opposed in none of the Np–Np pairs at 6.94 Å and all at 8.09 Å", "energy_meV_per_magnetic_atom": 0.0}]}, "ground_state": {"method": "r²SCAN+rVV10", "program": "dft", "energy_above_hull_meV_per_atom": 3}, "notes_on_the_results": {"notes": ["By their coarse meshes of k-points, the list's energies can be several meV off.", "Spins are opposed in 2/3 of the Np–Np pairs at 6.94 Å and in none at 8.09 Å. The spins form alternating (010) layers, 6.0 Å apart. With its spins parallel, the net moment is 3.00 μB per formula unit, which counts the spin outside the spheres too.", "This is the lowest state found from eight collinear starts. The list's distances and energies, per Np, are from rougher runs with fewer k-points, on the structure relaxed from parallel spins. With the full k-points, and relaxed only where that promised a gain, this state lies 0.5 meV per Np below parallel spins. Relaxing this order promised next to no gain, so its structure is the one to which the parallel start relaxed. The list leaves out further states, from −0.6 up.", "The list's differences are far larger than the final runs', so its states probably have other fillings of the orbitals, and those differences aren't couplings of the spins."]}}